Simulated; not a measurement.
{"formula": "Cs2ZnCrS4", "space_group": "Fddd", "property": "electric field gradients and quadrupole couplings", "method": {"name": "r²SCAN+rVV10", "program": "dft", "known_error": "In our tests on 74 crystals, none a known magnet or with a U, 83 quadrupole couplings lay typically 10% from the measured ones, but small ones can be far off, and in four salts with nearly degenerate d orbitals Fe's Mössbauer splittings were mostly 1.6 to 3 times too large."}, "notes": ["The gradients are for atoms at rest. Vzz is the tensor's principal value of largest size. A coupling is the size of eQVzz/h, for the isotope's tabulated quadrupole moment Q (Stone, IAEA, INDC(NDS)-0833, 2021).", "The gradients are those of the magnetic state, whose order, uneven filling of the orbitals or slight distortion can give a site a gradient or an asymmetry that the structure's symmetry forbids. Where it makes a site's atoms differ, the largest is given. An NQR line leaves out the hyperfine field of that order, which would split it.", "The remaining notes are on the crystal's structure and ground state.", "Without a U, the gap in r²SCAN+rVV10 of a compound with moments on an open d shell can be several times too narrow.", "r²SCAN+rVV10 can choose the wrong magnetic order, or give one to a crystal that really has none."], "structure": {"origin_choice": 2, "cell": {"a": 5.703, "b": 13.587, "c": 24.264}, "sites": [["Cs", "16g", 0.125, 0.125, 0.3011], ["Zn", "8a", 0.125, 0.125, 0.125], ["Cr", "8b", 0.125, 0.125, 0.625], ["S", "32h", 0.1072, 0.2834, 0.8244]], "relaxed_in": "r²SCAN+rVV10", "starting_structure": "a calculated one from the Alexandria database"}, "values": {"sites": {"Cs": {"Vzz_1e21_V_per_m2": 7.07, "asymmetry": 0.58, "isotope": "133Cs", "quadrupole_coupling_size_MHz": 0.586, "highest_NQR_line_MHz": 0.121}, "Zn": {"Vzz_1e21_V_per_m2": -2.54, "asymmetry": 0.2, "Vzz_axis": "along a", "isotope": "67Zn", "quadrupole_coupling_size_MHz": 7.5, "highest_NQR_line_MHz": 2.23}, "Cr": {"Vzz_1e21_V_per_m2": 0.26, "asymmetry": 0.02, "isotope": "53Cr", "quadrupole_coupling_size_MHz": 0.929, "highest_NQR_line_MHz": 0.464}, "S": {"Vzz_1e21_V_per_m2": -5.6, "asymmetry": 0.08, "isotope": "33S", "quadrupole_coupling_size_MHz": 9.4, "highest_NQR_line_MHz": 4.71}}}, "ground_state": {"method": "r²SCAN+rVV10", "program": "dft", "energy_above_hull_meV_per_atom": 38, "magnetic_order": "antiferromagnetic"}, "run_times": {"this_property": ["r²SCAN+rVV10 single point with electric field gradients (32 atoms, 60 k-points, spin-polarised): 1.9 min on 16 vCPUs (Intel Xeon)."]}}